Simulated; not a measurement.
{"formula": "U3F12·H2O", "space_group": "Cm", "property": "effective masses", "method": {"name": "r²SCAN+U without spin–orbit coupling or phonons, as the bare bands' conductivity masses, averaged over each edge's carriers at 300 K", "program": "The DFT code and BoltzTraP2 26.3.1"}, "notes": ["A carrier's mass is the harmonic mean over directions.", "The distance to the next band is the least at one k-point, among the states within 0.1 eV of the edge.", "A density-of-states mass is that of one band with both spins which would hold as many carriers.", "The moments are held in their order, which a real crystal may have lost at 300 K. Another order, even of nearly the same energy, can halve or double a heavy mass.", "Values are capped at 50 mₑ. A heavier mass is only rough, and the interpolation's noise can make it far too light.", "These masses can depend strongly on the U, and with the same U two codes differed by a quarter in one of our tests. Real carriers in such a crystal may hop as small polarons, which are left out.", "In reality an actinide's 5f bands are much changed by spin–orbit coupling and by correlation, which are left out, so the figures for any edge that is made of them are only a rough guide.", "Coordinates of k are in the reciprocal axes of the conventional cell.", "The remaining notes are on the crystal's structure and ground state.", "The ground state's moments on uranium are the spins alone, without the orbital moments that spin–orbit coupling brings. The real moments on uranium, and their order, may be quite different, or they may vanish.", "In our tests on UO₂, CeO₂ and CeF₃, the gap in r²SCAN+U was about 1 to 3 eV too narrow (against the measured gaps in Chen and Kaltsoyannis, J. Phys. Chem. C 126, 11426, 2022; Lukens et al., Chemical Science, 2023; and Itoh et al., Journal of Luminescence, 2009).", "With spin–orbit coupling a gap in r²SCAN+U is usually too narrow, so it needn't be nearer the real one than the gap without.", "r²SCAN+U can choose the wrong magnetic order, or give one to a crystal that really has none."], "caution": "Some of these results are doubtful; see the notes after them.", "structure": {"cell": {"a": 12.227, "b": 11.832, "c": 8.546, "beta": 128.94}, "sites": [["U", "2a", 0, 0, 0], ["U", "2a", 0.3757, 0, 0.6792], ["U", "4b", 0.1053, 0.3108, 0.5127], ["U", "4b", 0.2383, 0.3282, 0.1197], ["O", "2a", 0.0134, 0, 0.7247], ["O", "2a", 0.3279, 0, 0.9234], ["H", "4b", 0.3461, 0.0659, 1.0044], ["H", "4b", 0.4919, 0.4345, 0.6411], ["F", "2a", 0.1908, 0, 0.336], ["F", "2a", 0.5866, 0, 0.4375], ["F", "2a", 0.6615, 0, 0.9022], ["F", "2a", 0.7676, 0, 0.266], ["F", "4b", 0.0074, 0.3632, 0.9274], ["F", "4b", 0.1263, 0.1513, 0.0501], ["F", "4b", 0.1805, 0.3063, 0.3321], ["F", "4b", 0.1763, 0.2644, 0.8279], ["F", "4b", 0.2303, 0.1468, 0.6053], ["F", "4b", 0.3224, 0.3836, 0.7483], ["F", "4b", 0.3949, 0.1759, 0.1981], ["F", "4b", 0.4229, 0.3868, 0.131], ["F", "4b", 0.449, 0.1157, 0.5538], ["F", "4b", 0.4506, 0.328, 0.4542]], "relaxed_in": "r²SCAN+U (U = 1 eV on uranium)", "starting_structure": "a measured one from the Crystallography Open Database"}, "values": {"electron_mass_mₑ": "over 50", "electron_masses_by_direction_mₑ": {"along b": 45, "at 8° from a": "over 50", "at 8° from the normal to the ab plane": "over 50"}, "electron_density_of_states_mass_mₑ": 12, "effective_density_of_conduction_states_at_300_K_per_cm3": 1e+21, "conduction_bottom_at": "zone-boundary point k = (0, 0, 0.5)", "distance_to_the_next_conduction_band_of_its_spin_eV": 0.03, "distance_to_the_conduction_bottom_of_the_other_spin_eV": 1.04, "hole_mass_mₑ": "over 50", "hole_masses_by_direction_mₑ": {"at 7° from the normal to the bc plane": 32, "along b": "over 50", "at 7° from c": "over 50"}, "hole_density_of_states_mass_mₑ": 16, "effective_density_of_valence_states_at_300_K_per_cm3": 1.6e+21, "valence_top_at": "zone-boundary point k = (0, 0, 0.5)", "distance_to_the_next_valence_band_of_its_spin_eV": 0.0, "distance_to_the_valence_top_of_the_other_spin_eV": 2.09}, "ground_state": {"method": "r²SCAN+U", "program": "dft", "energy_above_hull_meV_per_atom": 0, "magnetic_order": "ferromagnetic", "kind_of_order_is_decided_in_this_method": false}, "notes_on_the_results": {"notes": ["Electrons, whose edge lies at the zone-boundary point k = (0, 0, 0.5): 45.4 mₑ along b, 62 at 8° from a and 170 at 8° from the normal to the ab plane, with a harmonic mean of 68. Their density-of-states mass, that of one band with both spins which would hold as many carriers as all their valleys do, is 11.8 mₑ. At the edge's own wavevector, the next band of its spin lies 0.10 eV higher. Among the states within 0.1 eV of the edge, that vertical distance falls to about 0.03 eV. The other spin's edge lies about 1.04 eV higher.", "Holes, whose edge lies at the zone-boundary point k = (0, 0, 0.5): 32.5 mₑ at 7° from the normal to the bc plane, 360 along b and 370 at 7° from c, with a harmonic mean of 83. Their density-of-states mass, that of one band with both spins which would hold as many carriers as all their valleys do, is 15.7 mₑ. At the edge's own wavevector, the next band of its spin lies 0.04 eV lower. Among the states within 0.1 eV of the edge, that vertical distance falls to zero. The other spin's edge lies about 2.09 eV lower.", "The gap of these bands, 1.65 eV, is well under HSE06's, 3.23, so their edges may be other states than the real ones, or have other shapes.", "A check of the slopes at some points suggests that the interpolation makes the holes about 12% too heavy.", "The remaining notes are on the crystal's structure and ground state.", "The magnetic order is undecided, since the lowest states are too close to rank with confidence.", "The gap depends on the order: in r²SCAN+U and on the same k-points, another state, with a net moment of 4.0 μB per formula unit, has a gap that is 0.06 eV wider.", "The ground state's band edges weren't searched for again with spin–orbit coupling, so its gap with that may be too wide."], "on_the_method": {"known_error": "We have no test on magnets or on bands as narrow as its electrons' and holes', whose masses depend strongly on the functional and the U, and whose real carriers often hop as small polarons."}}, "run_times": {"this_property": ["r²SCAN+U single point with band energies, 4 runs (36 atoms, 96 k-points, spin-polarised): from 5.2 min (bands at 32 k-points) to 15 min (bands at 320 k-points) on 16 vCPUs (AMD EPYC), summing to 36 min.", "BoltzTraP2, band interpolation and Boltzmann transport (36 atoms, 25 bands, 39 irreducible k-points): 8 s on 4 vCPUs (Intel Xeon).", "Together these used 9.7 vCPU-hours."]}}